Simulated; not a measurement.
{"formula": "SeS2", "space_group": "C2", "property": "band gap", "method": {"name": "HSE06, without phonons or spin–orbit coupling, but for the values that name the coupling", "program": "dft", "known_error": "In our tests on 150 semiconductors to which it gave 1 to 4 eV, HSE06 missed the measured gap by 0.3 eV on average, and was up to about 1 eV too narrow in ionic ones."}, "notes": ["HSE06's band edges were sought on its k-mesh, at points where the ground state's bands lie at or near their edges, and where its own levels pointed to a narrower gap. So a place that symmetry doesn't fix is usually taken from those bands, and is only rough.", "In our tests on 16 gaps under 4 eV, HSE06 with the coupling was 0.2 eV narrower than measured on average, and it can be 1 eV narrower in an ionic crystal.", "Coordinates of k are in the reciprocal axes of the conventional cell.", "The remaining notes are on the crystal's structure and ground state.", "Another structure of this formula, one from Alexandria in space group P1, lies 19 meV per atom below the crystal."], "values": {"band_gap_eV": 2.19, "gap_type": "indirect", "valence_top_at": "near k = (0.43, 0, 0.31)", "conduction_bottom_at": "zone-boundary point k = (0.5, 0.5, −0.5)", "least_direct_gap_eV": 2.31, "least_direct_gap_at": "near k = (0.38, 0.01, −0.63)", "band_gap_with_spin_orbit_eV": 2.12}, "structure": {"cell": {"a": 5.325, "b": 7.829, "c": 4.545, "beta": 121.3}, "sites": [["Se", "2a", 0, 0, 0], ["S", "4c", 0.1609, 0.8219, 0.4402]], "relaxed_in": "r²SCAN+rVV10", "starting_structure": "a calculated one from the Alexandria database"}, "ground_state": {"method": "r²SCAN+rVV10", "program": "dft", "energy_above_hull_meV_per_atom": 65, "band_gap_eV": 1.47, "magnetic_order": "none"}, "notes_on_the_results": {"notes": ["The gap with spin–orbit coupling is HSE06's, less the 0.07 eV that the coupling takes from the gap in r²SCAN on this structure."]}, "run_times": {"this_property": ["HSE06 single point with band energies (3 atoms, 6×6×6 k-mesh, bands at 5 k-points): 15 s on 16 vCPUs (AMD EPYC).", "r²SCAN single point, 2 runs (3 atoms): 5 s (105 k-points) and 11 s (8×8×8 k-mesh) on 4 vCPUs (AMD EPYC).", "r²SCAN single point with band energies, 4 runs (3 atoms, 105 k-points): from 7 s (bands at 17 k-points) to 15 s (bands at 242 k-points) on 4 vCPUs (AMD EPYC), summing to 37 s.", "r²SCAN+SOC single point with band energies (3 atoms, 105 k-points, with a search for the band edges over many further k-points): 26 s on 4 vCPUs (AMD EPYC).", "Together these used 9.3 vCPU-minutes.", "Of these, the runs added for a study of the band edges with spin–orbit coupling (methods run: r²SCAN, r²SCAN+SOC) used 5.3 vCPU-minutes.", "A calculation may also rest on runs that weren't added for it."]}}